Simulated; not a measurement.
{"formula": "MnZn2H5", "space_group": "Imm2", "property": "band gap", "method": {"name": "HSE06, without phonons or spin–orbit coupling, but for the values that name the coupling", "program": "dft", "known_error": "In our tests on eight compounds of Cr, Fe, Co or Ni without moments, HSE06's gap was always wider than the measured one, by 0.5 to 2.3 eV, about as much as it lay above plain r²SCAN's."}, "notes": ["Coordinates of k are in the reciprocal axes of the conventional cell."], "values": {"band_gap_eV": 2.55, "gap_type": "direct", "valence_top_at": "zone-boundary point k = (0, 1, 0)", "conduction_bottom_at": "zone-boundary point k = (0, 1, 0)", "least_direct_gap_eV": 2.55, "band_gap_with_spin_orbit_eV": 2.55}, "structure": {"cell": {"a": 3.193, "b": 6.461, "c": 6.147}, "sites": [["Mn", "2a", 0, 0, 0], ["Zn", "4d", 0, 0.2821, 0.2857], ["H", "2a", 0, 0, 0.2684], ["H", "2a", 0, 0, 0.7358], ["H", "2b", 0, 0.5, 0.5861], ["H", "4d", 0, 0.254, 0.9865]], "relaxed_in": "r²SCAN", "starting_structure": "a calculated one from the Alexandria database"}, "ground_state": {"method": "r²SCAN", "program": "dft", "energy_above_hull_meV_per_atom": 52, "band_gap_eV": 0.94, "magnetic_order": "none"}, "notes_on_the_results": {"notes": ["Spin–orbit coupling doesn't change the gap in r²SCAN on this structure, and so is taken not to change HSE06's."]}, "run_times": {"this_property": ["HSE06 single point with band energies (8 atoms, 324 k-points, bands at 4 k-points): 17 s on 16 vCPUs (Intel Xeon).", "r²SCAN+SOC single point with band energies (8 atoms, 288 k-points, with a search for the band edges over many further k-points): 10 s on 16 vCPUs (Intel Xeon).", "Together these used 7.2 vCPU-minutes.", "Of these, the runs added for a study of the band edges with spin–orbit coupling (methods run: r²SCAN+SOC) used 2.7 vCPU-minutes.", "A calculation may also rest on runs that weren't added for it."]}}